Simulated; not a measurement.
{"formula": "In2(SO4)3·5H2O", "space_group": "P-1", "property": "electric field gradients and quadrupole couplings", "method": {"name": "r²SCAN+rVV10", "program": "dft", "known_error": "In our tests on 74 crystals, 83 quadrupole couplings of various elements lay typically 10% from the measured ones, and within 25% four times in five, though small ones can be far off."}, "notes": ["The gradients are for atoms at rest. Vzz is the tensor's principal value of largest size. A coupling is the size of eQVzz/h, for the isotope's tabulated quadrupole moment Q (Stone, IAEA, INDC(NDS)-0833, 2021). A site's number counts its element's sites in the structure's order.", "Spin–orbit coupling is left out, which can move the gradients at and beside In. In our tests it moved some heavy elements' by next to nothing, and Bi's in Bi₂Se₃ by over half.", "Our tests had no ²H. Where water or a CH₃, NH₃ or NH₄ group turns, a measured coupling is an average, and can be far smaller.", "The remaining notes are on the crystal's structure and ground state.", "The gap in r²SCAN+rVV10 is typically 20 to 30% too narrow, by our tests."], "structure": {"cell": {"a": 5.62, "b": 10.728, "c": 11.366, "alpha": 88.53, "beta": 88.45, "gamma": 79.38}, "sites": [["In", "1a", 0, 0, 0], ["In", "1b", 0, 0, 0.5], ["In", "2i", 0.4106, 0.3869, 0.2575], ["H", "2i", 0.1247, 0.616, 0.1668], ["H", "2i", 0.1532, 0.6202, 0.3085], ["H", "2i", 0.2357, 0.6074, 0.9283], ["H", "2i", 0.3021, 0.5869, 0.5524], ["H", "2i", 0.3413, 0.9387, 0.1613], ["H", "2i", 0.3475, 0.8123, 0.0928], ["H", "2i", 0.3707, 0.4659, 0.8984], ["H", "2i", 0.3699, 0.4473, 0.6072], ["H", "2i", 0.4046, 0.9518, 0.3674], ["H", "2i", 0.4292, 0.8188, 0.4373], ["S", "2i", 0.1252, 0.2922, 0.4948], ["S", "2i", 0.2141, 0.2693, 0.0096], ["S", "2i", 0.3051, 0.912, 0.747], ["O", "2i", 0.0243, 0.6669, 0.0323], ["O", "2i", 0.1153, 0.6698, 0.4487], ["O", "2i", 0.1133, 0.9953, 0.6804], ["O", "2i", 0.1356, 0.3748, 0.3883], ["O", "2i", 0.1587, 0.1593, 0.4551], ["O", "2i", 0.2199, 0.5795, 0.2348], ["O", "2i", 0.2221, 0.2931, 0.1378], ["O", "2i", 0.2114, 0.8872, 0.8672], ["O", "2i", 0.2465, 0.1297, 0.9933], ["O", "2i", 0.2377, 0.8873, 0.1236], ["O", "2i", 0.3408, 0.9065, 0.4344], ["O", "2i", 0.3198, 0.3037, 0.5759], ["O", "2i", 0.3463, 0.5558, 0.8721], ["O", "2i", 0.3647, 0.7877, 0.6873], ["O", "2i", 0.4131, 0.3136, 0.9444], ["O", "2i", 0.399, 0.5349, 0.6126], ["O", "2i", 0.4811, 0.0289, 0.2473]], "relaxed_in": "r²SCAN+rVV10", "starting_structure": "a calculated one from the Materials Project"}, "values": {"sites": {"In1": {"Vzz_1e21_V_per_m2": -3.7, "asymmetry": 0.78, "Vzz_axis": "at 70° to its shortest bond (to O)", "isotope": "115In", "quadrupole_coupling_size_MHz": 69.1, "highest_NQR_line_MHz": 10.9}, "In2": {"Vzz_1e21_V_per_m2": -4.85, "asymmetry": 0.64, "Vzz_axis": "at 29° to its shortest bond (to O)", "isotope": "115In", "quadrupole_coupling_size_MHz": 90.5, "highest_NQR_line_MHz": 14.6}, "In3": {"Vzz_1e21_V_per_m2": 2.25, "asymmetry": 0.14, "Vzz_axis": "at 73° to its shortest bond (to O)", "isotope": "115In", "quadrupole_coupling_size_MHz": 42.0, "highest_NQR_line_MHz": 6.99}, "H1": {"Vzz_1e21_V_per_m2": 3.25, "asymmetry": 0.15, "isotope": "2H", "quadrupole_coupling_size_MHz": 0.225, "highest_NQR_line_MHz": 0.177}, "H2": {"Vzz_1e21_V_per_m2": 3.14, "asymmetry": 0.15, "isotope": "2H", "quadrupole_coupling_size_MHz": 0.217, "highest_NQR_line_MHz": 0.171}, "H3": {"Vzz_1e21_V_per_m2": 3.24, "asymmetry": 0.15, "isotope": "2H", "quadrupole_coupling_size_MHz": 0.224, "highest_NQR_line_MHz": 0.176}, "H4": {"Vzz_1e21_V_per_m2": 3.28, "asymmetry": 0.15, "isotope": "2H", "quadrupole_coupling_size_MHz": 0.227, "highest_NQR_line_MHz": 0.178}, "H5": {"Vzz_1e21_V_per_m2": 3.23, "asymmetry": 0.13, "isotope": "2H", "quadrupole_coupling_size_MHz": 0.223, "highest_NQR_line_MHz": 0.175}, "H6": {"Vzz_1e21_V_per_m2": 3.28, "asymmetry": 0.12, "isotope": "2H", "quadrupole_coupling_size_MHz": 0.227, "highest_NQR_line_MHz": 0.177}, "H7": {"Vzz_1e21_V_per_m2": 3.1, "asymmetry": 0.17, "isotope": "2H", "quadrupole_coupling_size_MHz": 0.214, "highest_NQR_line_MHz": 0.17}, "H8": {"Vzz_1e21_V_per_m2": 3.14, "asymmetry": 0.17, "isotope": "2H", "quadrupole_coupling_size_MHz": 0.217, "highest_NQR_line_MHz": 0.172}, "H9": {"Vzz_1e21_V_per_m2": 3.13, "asymmetry": 0.15, "isotope": "2H", "quadrupole_coupling_size_MHz": 0.216, "highest_NQR_line_MHz": 0.171}, "H10": {"Vzz_1e21_V_per_m2": 3.42, "asymmetry": 0.13, "isotope": "2H", "quadrupole_coupling_size_MHz": 0.236, "highest_NQR_line_MHz": 0.185}, "S1": {"Vzz_1e21_V_per_m2": -1.49, "asymmetry": 0.76, "isotope": "33S", "quadrupole_coupling_size_MHz": 2.49, "highest_NQR_line_MHz": 1.36}, "S2": {"Vzz_1e21_V_per_m2": -1.57, "asymmetry": 0.61, "isotope": "33S", "quadrupole_coupling_size_MHz": 2.64, "highest_NQR_line_MHz": 1.4}, "S3": {"Vzz_1e21_V_per_m2": -1.52, "asymmetry": 0.35, "isotope": "33S", "quadrupole_coupling_size_MHz": 2.55, "highest_NQR_line_MHz": 1.3}, "O1": {"Vzz_1e21_V_per_m2": 13.5, "asymmetry": 0.14, "isotope": "17O", "quadrupole_coupling_size_MHz": 8.37, "highest_NQR_line_MHz": 2.5}, "O2": {"Vzz_1e21_V_per_m2": 13.2, "asymmetry": 0.18, "isotope": "17O", "quadrupole_coupling_size_MHz": 8.19, "highest_NQR_line_MHz": 2.44}, "O3": {"Vzz_1e21_V_per_m2": 14.4, "asymmetry": 0.29, "isotope": "17O", "quadrupole_coupling_size_MHz": 8.9, "highest_NQR_line_MHz": 2.63}, "O4": {"Vzz_1e21_V_per_m2": 14.4, "asymmetry": 0.28, "isotope": "17O", "quadrupole_coupling_size_MHz": 8.9, "highest_NQR_line_MHz": 2.63}, "O5": {"Vzz_1e21_V_per_m2": 14.4, "asymmetry": 0.27, "isotope": "17O", "quadrupole_coupling_size_MHz": 8.9, "highest_NQR_line_MHz": 2.63}, "O6": {"Vzz_1e21_V_per_m2": -14.2, "asymmetry": 0.52, "isotope": "17O", "quadrupole_coupling_size_MHz": 8.8, "highest_NQR_line_MHz": 2.52}, "O7": {"Vzz_1e21_V_per_m2": 15.0, "asymmetry": 0.19, "isotope": "17O", "quadrupole_coupling_size_MHz": 9.26, "highest_NQR_line_MHz": 2.76}, "O8": {"Vzz_1e21_V_per_m2": 14.5, "asymmetry": 0.3, "isotope": "17O", "quadrupole_coupling_size_MHz": 8.99, "highest_NQR_line_MHz": 2.65}, "O9": {"Vzz_1e21_V_per_m2": 14.5, "asymmetry": 0.24, "isotope": "17O", "quadrupole_coupling_size_MHz": 8.99, "highest_NQR_line_MHz": 2.67}, "O10": {"Vzz_1e21_V_per_m2": -13.2, "asymmetry": 0.58, "isotope": "17O", "quadrupole_coupling_size_MHz": 8.15, "highest_NQR_line_MHz": 2.31}, "O11": {"Vzz_1e21_V_per_m2": -15.2, "asymmetry": 0.43, "isotope": "17O", "quadrupole_coupling_size_MHz": 9.42, "highest_NQR_line_MHz": 2.73}, "O12": {"Vzz_1e21_V_per_m2": 13.3, "asymmetry": 0.14, "isotope": "17O", "quadrupole_coupling_size_MHz": 8.23, "highest_NQR_line_MHz": 2.46}, "O13": {"Vzz_1e21_V_per_m2": -15.0, "asymmetry": 0.45, "isotope": "17O", "quadrupole_coupling_size_MHz": 9.3, "highest_NQR_line_MHz": 2.69}, "O14": {"Vzz_1e21_V_per_m2": 14.4, "asymmetry": 0.34, "isotope": "17O", "quadrupole_coupling_size_MHz": 8.9, "highest_NQR_line_MHz": 2.61}, "O15": {"Vzz_1e21_V_per_m2": 13.3, "asymmetry": 0.23, "isotope": "17O", "quadrupole_coupling_size_MHz": 8.22, "highest_NQR_line_MHz": 2.44}, "O16": {"Vzz_1e21_V_per_m2": -15.7, "asymmetry": 0.43, "isotope": "17O", "quadrupole_coupling_size_MHz": 9.72, "highest_NQR_line_MHz": 2.82}, "O17": {"Vzz_1e21_V_per_m2": 13.6, "asymmetry": 0.13, "isotope": "17O", "quadrupole_coupling_size_MHz": 8.4, "highest_NQR_line_MHz": 2.51}}}, "ground_state": {"method": "r²SCAN+rVV10", "program": "dft", "energy_above_hull_meV_per_atom": 0, "magnetic_order": "none"}, "notes_on_the_results": {"notes": ["By Löwdin's projections, In1's p orbital along the axis of Vzz holds 0.35 electrons, and the two across it 0.36 each on average; In2's p orbital along the axis of Vzz holds 0.37 electrons, and the two across it 0.36 each on average; In3's p orbital along the axis of Vzz holds 0.35 electrons, and the two across it 0.36 each on average. These counts move charge from anions to cations, so they compare only between sites with like neighbours, and to about 0.03 electron. In our tests an imbalance of under 0.2 electron followed the gradient poorly."]}, "run_times": {"this_property": ["r²SCAN+rVV10 single point with electric field gradients (64 atoms, 64 k-points): 38 s on 16 vCPUs (AMD EPYC).", "r²SCAN+rVV10 single point (64 atoms, 64 k-points): 69 s on 16 vCPUs (AMD EPYC).", "Together these used 29 vCPU-minutes."]}}